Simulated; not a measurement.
{"formula": "C7H14ClN10NdO6", "space_group": "P-1", "property": "point defect", "of": {"defect": "H vacancy", "site": ["H", "2i", 0.4773, 0.3448, 0.7399]}, "method": {"name": "r²SCAN+rVV10 supercell at one k-point, searched from several starting structures in PBEsol, corrected for its size, and set against HSE06's band edges", "program": "VASP 6.6.1, with our DFT code for the band edges and the permittivity, and pydefect 0.10.1 for the correction"}, "notes": ["The remaining notes are on the crystal's structure and ground state.", "Nd is calculated as trivalent, with its 4f electrons held in the core, so their moment and levels are left out. Its PAW file is pslibrary's, regenerated with an added f projector that was set by agreement with VASP.", "The gap in r²SCAN+rVV10 is usually too narrow, but the 4f levels that are left out, above all Pr's and Tb's, can really lie inside a wide gap, and make the real one narrower still."], "caution": "Some of these results are doubtful; see the notes after them.", "structure": {"cell": {"a": 8.862, "b": 10.005, "c": 9.76, "alpha": 65.53, "beta": 71.71, "gamma": 85.7}, "sites": [["Nd", "2i", 0.1107, 0.0616, 0.1723], ["C", "2i", 0.0838, 0.7952, 0.5473], ["C", "2i", 0.1251, 0.7755, 0.0349], ["C", "2i", 0.1676, 0.6658, 0.6383], ["C", "2i", 0.2425, 0.6685, 0.0993], ["C", "2i", 0.2985, 0.0325, 0.588], ["C", "2i", 0.3255, 0.5613, 0.4443], ["C", "2i", 0.373, 0.5511, 0.9092], ["O", "2i", -0.0128, 0.8549, 0.626], ["O", "2i", 0.0762, 0.7643, 0.9325], ["O", "2i", 0.0851, 0.8703, 0.0907], ["O", "2i", 0.1222, 0.8346, 0.4005], ["O", "2i", 0.1629, 0.0695, 0.69], ["O", "2i", 0.2748, 0.1346, 0.8924], ["N", "2i", 0.1149, 0.4321, 0.6356], ["N", "2i", 0.19, 0.4206, 0.1313], ["N", "2i", 0.1807, 0.3612, 0.551], ["N", "2i", 0.2052, 0.559, 0.5712], ["N", "2i", 0.2401, 0.3437, 0.0503], ["N", "2i", 0.2726, 0.5523, 0.0453], ["N", "2i", 0.3107, 0.4358, 0.4312], ["N", "2i", 0.3542, 0.4189, 0.9115], ["N", "2i", 0.4419, 0.6683, 0.3542], ["N", "2i", 0.4697, 0.6647, 0.7911], ["H", "2i", 0.0942, 0.6103, 0.7609], ["H", "2i", 0.1506, 0.1773, 0.6327], ["H", "2i", 0.1925, 0.6179, 0.2276], ["H", "2i", 0.2238, 0.1088, 0.8299], ["H", "2i", 0.279, 0.7089, 0.6357], ["H", "2i", 0.2736, 0.0405, 0.4823], ["H", "2i", 0.3547, 0.7294, 0.0674], ["H", "2i", 0.3249, 0.9206, 0.6548], ["H", "2i", 0.3723, 0.0816, 0.8862], ["H", "2i", 0.4013, 0.1066, 0.5539], ["H", "2i", 0.4117, 0.7731, 0.3341], ["H", "2i", 0.4435, 0.3618, 0.2907], ["H", "2i", 0.4978, 0.7485, 0.8139], ["H", "2i", 0.4773, 0.3448, 0.7399], ["Cl", "2i", 0.4305, 0.043, 0.177]], "relaxed_in": "r²SCAN+rVV10", "starting_structure": "a measured one from the Crystallography Open Database"}, "values": {"host_band_gap_eV": 5.33, "stable_charges": [0, -1], "further_charges_may_be_stable": true, "transition_levels": [{"charges": "0/-1", "above_valence_band_eV": 2.05, "below_conduction_band_eV": 3.28}], "formation_energy_with_fermi_level_at_valence_band_top_eV": {"0": 1.73, "-1": 3.78}, "formation_energy_with_fermi_level_in_mid_gap_eV": 1.11, "growth_for_these_energies": {"chemical_potentials_from_elements_at_0_K_eV": {"H": -0.58}, "in_equilibrium_with": ["the phases into which the crystal would decompose, in its place", "elemental C", "solid C₃H₆N₆"]}, "unpaired_electrons": {"0": 1, "-1": 0}, "capture_of_a_carrier": {"charge_before": 0, "captures": "electron", "zero_phonon_line_eV": 3.28, "relaxation_energy_eV": 0.58, "mean_phonon_energy_meV": 140, "huang_rhys_factor": null, "classical_barrier_to_nonradiative_capture_eV": 3.16, "emission_peak_if_radiative_eV": 2.7, "emission_width_at_300_K_eV": 0.67}}, "ground_state": {"method": "r²SCAN+rVV10", "program": "our DFT code", "energy_above_hull_meV_per_atom": 209, "magnetic_order_without_4f_moments": "none"}, "notes_on_the_results": {"notes": ["Charges from +3 to −1 were calculated, in a supercell of 78 atoms whose images lie 8.9 Å apart. There, at one mean-value k-point, away from Γ, VASP relaxed 13 defect structures with PBEsol, and then, with r²SCAN+rVV10, the best at each charge that the defect held. A relaxation stops, often at its first step in the second functional, once it is predicted to gain under 4 meV more in the first or 8 meV in the second, and that gain is counted. One that runs out of steps may have up to 50 meV left. The size correction (after Kumagai and Oba) uses a static permittivity of 4.1 to 5.4 by axis. Of two sites it is on the one that is lowest at a charge of +1, by 0.00 eV in PBEsol. Its other charges were started only there, and on another site its levels may differ. Of the 14 sites that H has, only three were calculated.", "Aligned by the mean electrostatic potential, HSE06's valence-band top lies 0.54 eV below r²SCAN+rVV10's, and its conduction-band bottom 0.55 eV above r²SCAN+rVV10's, whose gap is 4.24 eV with the supercell's settings. The 4f electrons of Nd are held in the core, so any band edge, level or trapping that they would bring is left out. Unless it is said below, a deep level stays put while those edges move, so its depth changes by that edge's shift.", "At a charge of +1, one H atom nearby moves 1.5 Å, to lie between two empty sites, and then has 1 O at 0.97 Å, while one other H atom moves 0.8 Å. At a charge of 0, with one unpaired electron and 46% of the atoms' spin on one N, one H atom nearby moves 1.5 Å, to lie between two empty sites, and then has 1 O at 0.98 Å. At a charge of −1, one H atom nearby moves 1.5 Å, to lie between two empty sites, and then has 1 O at 1.01 Å.", "By these energies the crystal can't form from Cl₂, H₂, N₂ and O₂ at 1000 K and 1 bar (−1.20 eV for Cl, −0.71 eV for H, −1.03 eV for N and −1.10 eV for O), so, of the growths that its competing phases allow, the one that needs the least of those gases is taken, whether or not it is the best. The competing phases have Nd only as trivalent, so a real phase with another valence could raise the defect's least cost. These energies put the crystal 204 meV per atom above its competing phases of other formulas, so it is taken as level with them, which narrows the chemical potentials' range or fixes them.", "At a charge of 0 the defect can capture an electron from the conduction-band bottom, which frees 3.28 eV. The atoms then move, by 2.6 amu^½ Å in mass-weighted distance, and give 0.58 eV to phonons, so the emission peaks at 2.70 eV. Of that relaxation, 0.29 eV is the correction for the cell's size, mostly for the ions' polarisation beyond it. The motion and its forces are only those within the cell. By the forces that set off that motion, the phonons' mean energy is 140 meV, and so the Huang–Rhys factor is 4.1. That makes the band 0.67 eV wide at half its height in the cold, and 0.67 eV at 300 K. The two states' parabolas cross 3.2 eV up, which is the classical barrier to capture without light. Any error in HSE06's gap passes into these energies. Stiff modes rule the phonons' mean energy, and far softer ones the atoms' motion, so that Huang–Rhys factor can't be trusted. The electron is taken from its band's edge, though by this method it first traps itself in this crystal, by 1.44 eV, which would lower the zero-phonon line by as much. In our tests in GaN, this method's emission peaks were 0.15 to 0.9 eV too low.", "It didn't settle on every site, so a lower one may have been missed.", "The energy at a charge of +1 turns on whether one of its orbitals shifts with a band edge from r²SCAN to HSE06, so neither that nor its levels are settled. Whether a charge more positive than 0 is stable isn't known, since that turns on an energy that this method can't give.", "These numbers aren't settled, and are only for information. With the Fermi level at the valence-band top, the formation energy came out at 1.71 eV at a charge of +1. Counted from the valence-band top, the runs put the level (+1/0) at 0.02 eV.", "With the Fermi level less than 1.55 eV below the conduction-band bottom its energy is below zero, so it would form until it had pushed the Fermi level back. No growth is in equilibrium with so unstable a crystal. Its own atoms' chemical potentials are on average 0.20 eV higher than those that are used, and one element's may be many times that, which would shift the formation energies, but not the levels.", "Only the nearest neighbours are listed, so longer bonds may be left out. HSE06 often makes so wide a gap too narrow, by a few tenths of an eV or, in the widest, by over 2 eV, so levels may lie further from one edge or both than is given, and one just inside the true gap may be missed. The edges' error also passes into the formation energies of charged states, and of those with a shallow or localised carrier."], "on_the_method": {"known_error": "This sort of defect wasn't checked systematically, but donors' levels deeper than 0.1 eV were 0.4 eV from measured ones on average, and anion vacancies' 0.6 eV; formation energies were 0.5 eV off for Schottky and Frenkel pairs, nearly all in halides, and a like calculation of neutral oxygen vacancies was 0.8 eV off."}}, "run_times": {"this_property": ["Our DFT code, r²SCAN single point, 2 runs (78 atoms): 15 s (18 k-points) and 33 s (60 k-points) on 16 vCPUs (AMD EPYC).", "Our DFT code, r²SCAN single point with band energies, 3 runs (78 atoms): from 20 s (36 k-points, bands at 4 k-points) to 37 s (18 k-points, bands at 53 k-points) on 16 vCPUs (AMD EPYC), summing to 87 s.", "Our DFT code, HSE06 single point with band energies (78 atoms, 8 k-points, bands at 3 k-points): 4.0 min on 32 vCPUs (AMD EPYC).", "Our DFT code, r²SCAN DFPT Γ-point phonons, permittivity and Born charges with their ground state (78 atoms, 18 k-points): 2.8 h on 16 vCPUs (AMD EPYC).", "pydefect, finite-size charge corrections, 15 runs: 2 to 4 s each on 4 vCPUs, summing to 41 s.", "Its runs, timed or not, include those on the perfect crystal, and any on an element, but not those behind its hull of competing phases."]}}